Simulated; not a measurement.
{"formula": "CeS", "space_group": "Fm-3m", "property": "the elastic constants, and the bulk, shear and Young's moduli", "method": {"name": "small strains, starting from the crystal as relaxed in PBE", "program": "our DFT code", "run_in": "PBE", "as_run": ["Our DFT code strained the relaxed crystal, in PBE."], "in_general": "The cell is strained slightly along each independent direction, its atoms are relaxed, and the elastic constants are read from the stresses, in the ground state's own method and magnetic order. The moduli are Hill's means for a dense polycrystal at 0 K. They say how a perfect crystal gives at first, and nothing of when it yields or breaks. Our DFT code, VASP or ABINIT gives the forces and stresses, and our own scripts fit the constants to them. Outside our DFT code they also relax the atoms, and they correct VASP's stress for its cutoff.", "caveats": ["The ground state's runs didn't search the filling of the open d or f shell, so a state of lower energy, perhaps with a gap, may have been missed."]}, "notes": ["Our DFT code strained the relaxed crystal, in PBE."], "caution": "Some of these results are doubtful; see the notes after them.", "values": {"bulk_modulus_in_GPa": 77, "shear_modulus_in_GPa": 52, "Young's_modulus_in_GPa": 126}, "structure": {"cell": {"a": 5.698}, "sites": [["Ce", "4a", 0, 0, 0], ["S", "4b", 0.5, 0.5, 0.5]], "relaxed_in": "PBE", "starting_structure": "a measured one from the Crystallography Open Database"}, "notes_on_the_results": {"notes": ["Elastic constants in GPa (atoms relaxed under strains of about 2%, averaged over magnetic domains): C₁₁ = 220, C₁₂ = 5.3, C₄₄ = 29.9.", "A polycrystal, by Hill's mean: bulk modulus 77.0 GPa, shear modulus 51.5 GPa, Young's modulus 126 GPa, Poisson's ratio 0.23. The crystal is so anisotropic that the mean is only a rough guide, since Reuss's and Voigt's bounds put the shear modulus between 42.1 and 61.0 GPa."]}, "run_times": {"this_calculation": ["Our DFT code, PBE relaxation in a fixed cell for the elastic constants, 5 runs (4 atoms, 4,212 k-points, spin-polarised, 1 step): 15 to 54 s each on 16 vCPUs (AMD EPYC), summing to 3.5 min."]}}